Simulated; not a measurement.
{"material": "amorphous Si₄O₅N₂", "defect": "Bi in place of Si", "method": "These results are calculated by density functional theory, in the hybrid HSE06 unless a key names another functional. The film is modelled by 6 periodic cells, with no surface, which were chosen from 32 for a low energy, a wide gap and few dangling bonds. First learned NEP potentials quenched them from the melt at about 4 K/ps and a chosen density, with springs against gas molecules, and the learned PET-MAD-S 1.6 annealed those. r²SCAN then aged each by keeping whichever of over 100 local disturbances lowered it, and r²SCAN+rVV10 relaxed it to zero stress. Plain r²SCAN then relaxed its atoms once more. Each site is a random Si atom of a cell. The film only relaxes about the defect, and isn't melted or annealed with it, so an impurity that was there during growth may be bonded otherwise. Our plane-wave PAW DFT code relaxed each charge at fixed volume and spin, first in r²SCAN (500 eV) from distorted starts and from the neighbouring charges' structures, and then in HSE06 (450 eV) from the best of those, at the k-point (¼, ¼, ¼), with Γ too for the band edges. Spin–orbit coupling and zero-point motion are left out. Charged cells have Kumagai and Oba's correction, and vertical levels that of Gake et al., both in our own code, with the film's dielectric constants from perturbation theory in r²SCAN, at Γ in one to three of its cells.", "known_error": "In our tests, mostly on vacancies, H and main-group guests in oxides and nitrides, a site's thermodynamic level in HSE06 moved by 0.05 eV in VASP at the same structures (root mean square), by 0.2 in a cell four times as large, and by 0.2 with 60% more starts, which moved a mean of six sites by 0.1. Most hardly moved, and a few by 1 eV or more. Those starts moved HSE06's vertical levels by 0.4 eV, and formation energies in both HSE06 and r²SCAN by 0.2, apart from two sites in Si₃N₄. Where we compared them, HSE06's gaps of such cells lay from about 1.5 eV under measured ones (SiO₂ and AlN) to about 1 over (Nb₂O₅), so whether a level near an edge is in a real film's gap isn't settled.", "check_against_measurements": "We found no measured level of an identified defect in an amorphous nitride. In HSE06, eleven vertical levels in amorphous oxides were 0.9 eV from measured absorption, photoemission and detrapping energies (root mean square), which misses our bar of 0.6, though an absorption also has the attraction that these leave out. The error in a change was 1.2 eV, against 2.1 for predicting none. HSE06's thermodynamic levels in two silicate glasses failed against redox potentials in melts: under 80% of pairs were in order, and changes were worse than predicting none. A melt compensates each charge and these cells don't, and the errors follow the defect's charge, by about 1 eV for each unit.", "warnings": ["Some of these results are doubtful; see the notes after them."], "definitions": "A level is the Fermi level at which two relaxed charges are equal in energy, whatever barrier lies between them. A vertical level keeps the atoms of its first charge, and has no attraction between electron and hole. Each method's edges are its own highest filled and lowest empty levels of the same cell with nothing added. They can be tail states, and they and the film's own traps can lie on the miscoordinated atoms that a fast quench leaves. U is the level at which a charge gains an electron less that at which it loses one. It is given only at sites where every carrier is on or beside the defect, and the spin on the Bi changes in both steps with no bond between anions made or broken, so its mean needn't be the difference of the mean levels. A carrier counts as spread if under about half of it lies in a sphere of 15 atoms' volume. So small a cell can't hold a shallow, hydrogen-like state. A state with no unpaired electron is spin-restricted. Each method has its own state of each charge, which is the lowest that it found, except that one with a spread carrier has to be 0.7 eV lower to count, and one with a carrier trapped elsewhere 0.5 eV. Charges that weren't tried can be lower, as the film itself can trap further carriers. A bond is any contact within 0.45 Å of the covalent radii's sum that no third atom bridges at over 80°. Formation energies have the Fermi level at the method's own valence edge, and exchange atoms with rhombohedral Bi and Si. They leave out what the glass itself gained, where undoing the defect shows a gain. If the Bi held all the change, its formal valence would be the charge plus 4. An atom's spin or share is that in its Voronoi cell.", "charges_tried": ["+1", "0", "−1", "−2"], "site": "4 of 6", "place_angstrom": [0.53, 9.64, 5.71], "bonds_of_the_Si_that_was_there_in_r2scan": "O at 1.61, O at 1.61, O at 1.64, N at 1.79 Å", "the_host_cells_atoms_by_number_of_bonds_in_r2scan": {"N": {"3": 20}, "O": {"2": 50}, "Si": {"4": 40}}, "structure_before_relaxing_made_from_the_r2scan_host": {"lattice_angstrom": [[11.634, 0.081, 0.13], [0.072, 10.887, 0.218], [0.131, 0.229, 11.407]], "positions_angstrom": {"N1": [5.5, 7.4, 11.11], "N2": [5.78, 10.94, 4.86], "N3": [0.69, 7.97, 0.64], "N4": [2.12, 9.98, 9.23], "N5": [9.8, 7.62, 12.07], "N6": [10.91, 5.09, 2.33], "N7": [3.94, 0.5, 9.6], "N8": [4.57, 8.75, 9.26], "N9": [9.28, 4.69, 0.34], "N10": [4.95, 4.87, 10.03], "N11": [6.13, 4.45, 7.3], "N12": [11.59, 7.49, 3.46], "N13": [0.51, 0.34, 4.69], "N14": [11.84, 6.14, 11.01], "N15": [1.89, 5.86, 1.93], "N16": [-0.2, 3.01, 0.3], "N17": [7.74, 4.02, 9.64], "N18": [2.92, 6.78, 10.64], "N19": [6.68, 0.52, 10.71], "N20": [10.61, 3.16, 5.19], "O21": [3.92, 6.02, 3.93], "O22": [7.98, 4.08, 4.97], "O23": [8.92, 4.46, 7.3], "O24": [6.73, 4.95, 0.52], "O25": [9.63, 2.28, 8.35], "O26": [8.79, 9.92, 0.2], "O27": [10.57, 6.12, 5.68], "O28": [1.85, 9.17, 4.85], "O29": [2.54, 2.8, 7.56], "O30": [9.46, 2.97, 2.76], "O31": [3.2, 11.35, 3.69], "O32": [6.92, 0.56, 2.13], "O33": [2.06, 4.56, 9.42], "O34": [8.93, 7.74, 4.4], "O35": [6.54, 7.03, 8.44], "O36": [5.43, 2.13, 3.46], "O37": [8.08, 1.61, 4.38], "O38": [3.67, 5.8, 7.96], "O39": [4.35, 5.2, 1.32], "O40": [0.36, 2.37, 2.86], "O41": [11.3, 8.68, 9.73], "O42": [5.16, 6.63, 6.15], "O43": [5.59, 2.44, 9.02], "O44": [0.9, 9.08, 7.18], "O45": [1.57, 0.88, 11.17], "O46": [10.46, 4.46, 9.43], "O47": [3.73, 4.32, 5.83], "O48": [0.88, 5.04, 4.41], "O49": [5.04, 1.81, 0.3], "O50": [1.63, 2.74, 5.1], "O51": [3.3, 9.46, 11.58], "O52": [7.85, 8.63, 2.26], "O53": [4.09, 7.69, 2.33], "O54": [0.49, 4.34, 7.08], "O55": [3.92, 1.74, 5.64], "O56": [10.64, 1.11, 10.55], "O57": [4.25, 10.2, 7.05], "O58": [8.82, 10.91, 9.17], "O59": [4.41, 8.71, 4.84], "O60": [7.68, 6.39, 6.2], "O61": [1.29, 9.88, 2.48], "O62": [11.31, 11.01, 8.44], "O63": [7.36, 8.97, 9.81], "O64": [6.49, 8.84, 6.5], "O65": [10.79, 8.93, 5.56], "O66": [0.68, 2.49, 9.22], "O67": [7.64, 2.49, 0.63], "O68": [10.43, 9.51, 2.14], "O69": [8.31, 6.04, 2.57], "O70": [6.32, 7.25, 3.83], "Si71": [7.95, 4.17, 11.35], "Si72": [6.58, 1.28, 0.72], "Si73": [6.5, 7.27, 6.83], "Si74": [11.42, 4.7, 5.72], "Si75": [4.72, 7.48, 3.86], "Si76": [5.26, 1.36, 10.18], "Si77": [3.51, 6.12, 2.35], "Si78": [9.15, 8.89, 1.35], "Si79": [1.83, 10.48, 3.87], "Si80": [2.94, 2.93, 6.01], "Si81": [4.4, 1.12, 4.25], "Si82": [6.09, 8.05, 9.62], "Si83": [3.78, 10.1, 8.61], "Si84": [0.57, 9.61, 8.66], "Si85": [5.26, 9.67, 5.84], "Si86": [7.92, 10.36, 10.37], "Si87": [3.96, 8.17, 10.79], "Si88": [9.54, 5.86, 1.53], "Si89": [7.63, 4.78, 6.4], "Si90": [11.87, 8.76, 2.27], "Si91": [5.44, 5.73, 11.47], "Si92": [7.81, 7.39, 3.3], "Si93": [6.11, 3.98, 9.0], "Si94": [10.92, 4.71, 10.96], "Si95": [0.54, 5.82, 3.02], "Si96": [-0.7, 3.27, 1.98], "Si97": [10.08, 0.9, 9.03], "Si98": [10.47, 7.53, 4.8], "Si99": [3.39, 5.48, 9.53], "Si100": [2.67, 10.72, 10.69], "Si101": [0.36, 1.9, 10.71], "Si102": [11.21, 7.77, 11.09], "Si103": [0.3, 2.05, 4.48], "Si104": [6.72, 1.08, 3.67], "Si105": [1.36, 3.61, 8.29], "Si106": [9.04, 2.97, 4.35], "Si107": [9.17, 3.78, 8.72], "Si108": [1.47, 6.44, 0.34], "Si109": [4.63, 5.24, 6.79], "Bi110": [0.53, 9.64, 5.71]}}, "gap_in_hse06_ev": 5.61, "gap_in_r2scan_ev": 4.63, "levels": [{"charges": "+1/0", "above_valence_edge_in_hse06_ev": 0.53, "below_conduction_edge_in_hse06_ev": 5.08, "above_valence_edge_in_r2scan_ev": -0.28, "notes_on_hse06": ["Here the spin changes on the atoms beside the Bi, and hardly on the Bi itself."]}, {"charges": "0/−1", "above_valence_edge_in_hse06_ev": 1.88, "below_conduction_edge_in_hse06_ev": 3.72, "above_valence_edge_in_r2scan_ev": 1.29, "notes_on_hse06": ["Here the spin changes on the atoms beside the Bi, and hardly on the Bi itself."]}, {"charges": "−1/−2", "above_valence_edge_in_hse06_ev": 6.25, "below_conduction_edge_in_hse06_ev": -0.64, "above_valence_edge_in_r2scan_ev": 5.48, "notes_on_hse06": ["Here it lies above the conduction edge, so charge −2 is at best metastable."]}], "vertical_levels": [{"from_charge": "+1", "to_charge": "0", "above_valence_edge_in_hse06_ev": 4.63, "below_conduction_edge_in_hse06_ev": 0.98}, {"from_charge": "0", "to_charge": "−1", "above_valence_edge_in_hse06_ev": 3.15, "below_conduction_edge_in_hse06_ev": 2.46}, {"from_charge": "−1", "to_charge": "0", "above_valence_edge_in_hse06_ev": 0.85, "below_conduction_edge_in_hse06_ev": 4.75}, {"from_charge": "−2", "to_charge": "−1", "above_valence_edge_in_hse06_ev": 4.44, "below_conduction_edge_in_hse06_ev": 1.17}], "states_in_hse06": [{"charge": "+1", "unpaired_electrons": 0, "lowest_of_the_charges_tried_at_fermi_levels": "below 0.53 eV", "formation_energy_in_r2scan_ev": 6.37, "correction_included_in_hse06_ev": 0.55, "bonds_of_the_added_Bi": "O at 2.00, O at 2.09, O at 2.29, O at 2.43 Å", "new_bonds_between_anions": ["N13–O28 at 1.60 Å"], "other_minima": [{"uncorrected_energy_over_this_in_hse06_ev": 0.39, "unpaired_electrons": 0}, {"uncorrected_energy_over_this_in_hse06_ev": 0.49, "unpaired_electrons": 2, "carriers": "some trapped elsewhere in the film"}], "unpaired_electrons_tried_in_either_method": [0, 2], "starts": {"HSE06": 3, "r²SCAN": 14}, "largest_force_ev_per_angstrom": 0.014, "relaxed_positions_of_atoms_that_moved_over_0.15_angstrom": {"N3": [0.72, 7.93, 0.78], "N5": [9.8, 7.76, 12.14], "N6": [10.76, 5.26, 2.3], "N12": [11.63, 7.48, 3.66], "N13": [0.39, 0.73, 3.99], "O23": [8.87, 4.28, 7.23], "O24": [6.61, 4.77, 0.51], "O25": [9.58, 2.22, 8.5], "O26": [8.76, 10.03, 0.41], "O27": [10.63, 6.15, 5.92], "O28": [1.3, 10.81, 5.3], "O31": [3.3, 11.48, 3.59], "O34": [8.97, 6.97, 4.2], "O40": [0.47, 2.85, 2.68], "O41": [11.32, 8.79, 9.91], "O44": [0.43, 8.96, 7.21], "O52": [8.05, 8.75, 2.57], "O56": [10.67, 1.12, 10.71], "O58": [8.93, 10.77, 9.31], "O61": [1.56, 9.54, 2.81], "O62": [11.37, 11.06, 8.61], "O63": [7.42, 8.88, 10.0], "O65": [10.05, 8.81, 5.48], "O68": [10.6, 9.57, 2.24], "O69": [7.96, 6.11, 2.17], "Si78": [9.24, 9.0, 1.52], "Si79": [1.88, 10.78, 3.73], "Si88": [9.4, 5.96, 1.45], "Si90": [11.95, 8.67, 2.44], "Si96": [-0.79, 3.47, 1.85], "Si97": [10.09, 0.89, 9.22], "Si98": [10.36, 7.38, 4.86], "Si103": [0.39, 2.47, 4.24], "Bi110": [-0.76, 10.35, 6.18]}}, {"charge": "0", "unpaired_electrons": 1, "carriers": "on or beside the defect", "lowest_of_the_charges_tried_at_fermi_levels": "above 0.53 eV and below 1.88 eV", "formation_energy_in_r2scan_ev": 6.08, "bonds_of_the_added_Bi": "O at 2.03, O at 2.11, O at 2.13, O at 2.52, N at 2.54 Å", "atoms_with_most_spin": [{"atom": "N13", "spin": 0.76, "from_the_added_atom_angstrom": 2.5, "bonds": "Si at 1.71, Si at 1.75, Bi at 2.54 Å"}, {"atom": "O28", "spin": 0.12, "from_the_added_atom_angstrom": 2.1, "bonds": "Si at 1.60, Bi at 2.13 Å"}], "unpaired_electrons_tried_in_either_method": [1], "starts": {"HSE06": 1, "r²SCAN": 17}, "largest_force_ev_per_angstrom": 0.02, "relaxed_positions_of_atoms_that_moved_over_0.15_angstrom": {"N3": [0.72, 7.92, 0.78], "N6": [10.79, 5.27, 2.31], "N12": [11.68, 7.5, 3.64], "N13": [0.32, 0.78, 3.82], "O23": [8.88, 4.29, 7.23], "O24": [6.65, 4.8, 0.49], "O26": [8.76, 10.01, 0.38], "O27": [10.64, 6.16, 5.88], "O28": [1.73, 10.06, 5.32], "O31": [3.25, 11.49, 3.61], "O34": [8.99, 7.13, 4.23], "O40": [0.56, 2.96, 2.67], "O41": [11.26, 8.8, 9.98], "O44": [0.5, 8.8, 7.35], "O52": [7.98, 8.72, 2.49], "O58": [8.92, 10.79, 9.29], "O61": [1.53, 9.66, 2.67], "O62": [11.42, 11.02, 8.65], "O63": [7.42, 8.9, 9.98], "O65": [10.22, 8.88, 5.49], "O68": [10.56, 9.54, 2.23], "O69": [8.01, 6.06, 2.26], "Si78": [9.22, 8.98, 1.5], "Si79": [1.83, 10.7, 3.86], "Si84": [0.58, 9.49, 8.76], "Si88": [9.41, 5.94, 1.47], "Si90": [11.97, 8.71, 2.42], "Si96": [-0.74, 3.49, 1.85], "Si97": [10.12, 0.87, 9.18], "Si102": [11.21, 7.81, 11.24], "Si103": [0.39, 2.45, 4.19], "Bi110": [-0.25, 10.3, 6.08]}}, {"charge": "−1", "unpaired_electrons": 0, "carriers": "on or beside the defect", "lowest_of_the_charges_tried_at_fermi_levels": "above 1.88 eV", "formation_energy_in_r2scan_ev": 7.37, "correction_included_in_hse06_ev": 0.19, "bonds_of_the_added_Bi": "O at 2.06, O at 2.12, O at 2.21, N at 2.38 Å", "unpaired_electrons_tried_in_either_method": [0, 2], "starts": {"HSE06": 1, "r²SCAN": 21}, "largest_force_ev_per_angstrom": 0.033, "relaxed_positions_of_atoms_that_moved_over_0.15_angstrom": {"N6": [10.8, 5.27, 2.3], "N12": [11.67, 7.5, 3.62], "N13": [0.3, 0.73, 3.88], "O23": [8.88, 4.28, 7.24], "O24": [6.65, 4.8, 0.49], "O26": [8.75, 10.0, 0.39], "O27": [10.64, 6.15, 5.86], "O28": [1.78, 9.84, 5.28], "O34": [9.0, 7.15, 4.24], "O40": [0.61, 3.04, 2.71], "O41": [11.24, 8.79, 9.99], "O44": [0.52, 8.72, 7.38], "O52": [7.97, 8.71, 2.48], "O56": [10.63, 1.18, 10.69], "O58": [8.92, 10.8, 9.3], "O61": [1.53, 9.66, 2.64], "O62": [11.44, 11.0, 8.71], "O63": [7.42, 8.9, 9.98], "O65": [10.27, 8.91, 5.47], "O68": [10.56, 9.54, 2.21], "O69": [8.02, 6.04, 2.27], "Si78": [9.22, 8.97, 1.5], "Si79": [1.76, 10.68, 3.9], "Si84": [0.57, 9.44, 8.76], "Si90": [11.98, 8.72, 2.42], "Si96": [-0.7, 3.48, 1.88], "Si97": [10.13, 0.86, 9.18], "Si102": [11.2, 7.8, 11.24], "Si103": [0.39, 2.34, 4.17], "Bi110": [-0.14, 10.33, 6.02]}}, {"charge": "−2", "unpaired_electrons": 1, "carriers": "on or beside the defect", "formation_energy_in_r2scan_ev": 12.85, "correction_included_in_hse06_ev": 1.1, "bonds_of_the_added_Bi": "O at 2.25, O at 2.25, O at 2.30, N at 2.50 Å", "atoms_with_most_spin": [{"atom": "Bi110", "spin": 0.57}], "unpaired_electrons_tried_in_either_method": [1], "starts": {"HSE06": 1, "r²SCAN": 19}, "largest_force_ev_per_angstrom": 0.032, "relaxed_positions_of_atoms_that_moved_over_0.15_angstrom": {"N3": [0.69, 7.93, 0.84], "N5": [9.77, 7.77, 12.13], "N6": [10.75, 5.31, 2.29], "N9": [9.22, 4.79, 0.24], "N12": [11.57, 7.51, 3.72], "N13": [0.38, 0.78, 3.67], "O23": [8.84, 4.23, 7.25], "O24": [6.59, 4.74, 0.5], "O25": [9.59, 2.18, 8.49], "O26": [8.73, 10.04, 0.45], "O27": [10.55, 6.01, 5.91], "O28": [2.11, 10.25, 5.38], "O31": [3.3, 11.58, 3.45], "O34": [8.98, 6.89, 4.15], "O40": [0.6, 3.17, 2.71], "O41": [11.32, 8.81, 9.96], "O44": [0.62, 8.69, 7.31], "O52": [8.04, 8.74, 2.58], "O57": [4.4, 10.22, 7.11], "O58": [8.94, 10.74, 9.32], "O61": [1.61, 9.57, 2.78], "O62": [11.43, 11.0, 8.63], "O63": [7.39, 8.89, 10.05], "O65": [9.85, 8.62, 5.81], "O68": [10.59, 9.59, 2.24], "O69": [7.93, 6.12, 2.12], "Si78": [9.25, 9.01, 1.55], "Si79": [1.88, 10.77, 3.89], "Si86": [7.97, 10.3, 10.52], "Si88": [9.39, 5.98, 1.44], "Si90": [11.97, 8.74, 2.53], "Si96": [-0.72, 3.53, 1.88], "Si97": [10.15, 0.82, 9.16], "Si98": [10.29, 7.36, 4.98], "Si102": [11.22, 7.86, 11.25], "Si103": [0.42, 2.34, 4.12], "Bi110": [-0.16, 10.1, 5.73]}}], "notes_on_the_results": {"warnings": ["HSE06 often shares a hole between two O in silica, as at five of our six sites of Al there, where spin resonance finds it on one."]}}